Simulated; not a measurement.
{"formula": "V4Au2CN", "space_group": "P-3m1", "property": "orbital make-up of the electronic states", "method": {"name": "r²SCAN, with Löwdin's projections of the states", "program": "our DFT code", "known_error": "In our tests on 61 crystals, our DFT code and VASP agreed within 0.05 eV on a centre and 1 point on a share nine times in ten, but another choice of orbitals often changes a share by 10 to 60% of itself, and typically moves a centre by 0.1 eV, or by 0.3 for an early metal's d and 0.7 for a metal's p."}, "notes": ["Our DFT code projects the states on free atoms' orbitals, made orthogonal by Löwdin's method, and our own script averages over energy, so counts and shares are approximate.", "A shell's centre is the mean energy of the middle 80% of its filled states, over all its element's atoms, and its marks are the means around their 10% and 90% points. Its count includes its share of the bonds, so a formally empty shell has one too.", "What a shell has below the lowest energy that is counted, as in the 2s bands of N, O and F, is left out, so its count can be short.", "Energies are from the Fermi level, and states are counted down to −12 eV. A shell may have gaps between its marks, so its centre is a mean and needn't be a level. Weight in a distant band can pull a mark far out, and the centre too.", "Densities of states are of both spins, and are converged to about 5%, except beside narrow peaks and in dips. Those at the Fermi level are averaged over about 0.1 eV, so beside a steep edge they take in its tail.", "The rest of the states lies in shells that aren't named, such as most elements' outer s, or in no orbital, as between the atoms. Most metals' empty p shells aren't projected on, so their neighbours' counts and shares take in part of that weight.", "These states are calculated without spin–orbit coupling, which would split Au 5d."], "caution": "The crystal's structure or ground state is in some doubt; see the notes after the results.", "structure": {"cell": {"a": 2.939, "c": 13.193}, "sites": [["V", "2d", "1/3", "2/3", 0.0807], ["V", "2d", "1/3", "2/3", 0.4214], ["Au", "2d", "1/3", "2/3", 0.7491], ["C", "1a", 0, 0, 0], ["N", "1b", 0, 0, 0.5]], "relaxed_in": "r²SCAN", "starting_structure": "a calculated one from the Open Quantum Materials Database"}, "values": {"filled_shells": {"V 3d": {"electrons_per_atom": 3.8, "centre_eV": -2.52, "lower_mark_eV": -6.5, "upper_mark_eV": -0.4}, "Au 5d": {"electrons_per_atom": 9.6, "centre_eV": -4.95, "lower_mark_eV": -6.4, "upper_mark_eV": -3.0}, "C 2p": {"electrons_per_atom": 3.3, "centre_eV": -4.59, "lower_mark_eV": -6.3, "upper_mark_eV": -3.5}, "N 2p": {"electrons_per_atom": 4.1, "centre_eV": -6.58, "lower_mark_eV": -7.8, "upper_mark_eV": -5.1}}, "states_at_the_fermi_level_per_eV_per_atom": 0.59, "mean_states_per_eV_per_atom_in_ranges_from_the_fermi_level": {"−1.5 to 0 eV": 0.74, "−0.3 to 0 eV": 0.58, "0 to 0.3 eV": 0.56, "0 to 1.5 eV": 0.87}, "shares_at_the_fermi_level_percent": {"V 3d": 78, "Au 5d": 9, "N 2p": 2, "C 2p": 1, "the rest": 11}, "states_at_the_fermi_level_per_eV_per_atom_of_its_element": {"V 3d": 0.92, "Au 5d": 0.2, "C 2p": 0.048, "N 2p": 0.083}}, "ground_state": {"method": "r²SCAN", "program": "our DFT code", "energy_above_hull_meV_per_atom": 49, "magnetic_order": "antiferromagnetic"}, "notes_on_the_results": {"notes": ["Within 1.5 eV of the Fermi level the density of states, per eV and atom and averaged over about 0.1 eV, is highest (1.28) at +1.05 eV. It stays above half of that from +0.28 to +1.38 eV. Within 1.5 eV of the Fermi level it is lowest (0.48) at +1.45 eV.", "The remaining notes are on the crystal's structure and ground state.", "DFT often gives a metal weak moments that the real one lacks, so this one's may not be real."]}, "run_times": {"this_property": ["Our DFT code, r²SCAN single point with density of states (8 atoms, 588 k-points, 3,380-point k-mesh for the density of states, spin-polarised): 71 s on 16 vCPUs (AMD EPYC)."]}}